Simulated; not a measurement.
{"formula": "CsReBr6", "space_group": "C2/c", "property": "magnetic ground state among collinear orders", "method": {"name": "r²SCAN+rVV10", "program": "dft", "known_error": "On oxides and halides that come out as metals without a U in our tests, it told rightly whether a magnet has a net moment or is an antiferromagnet in 25 of 44, and gave moments to 32 of 38 that have no magnetic order. Its competing phases and elements may have used any of our builds. Put on one zero, their energies agreed within 0.13 meV per atom in nine of ten, but about one magnetic run in fifty ended in another state."}, "notes": ["The moments are spins alone, and a site's is that within a sphere whose radius is about 0.4 of its atom's shortest bond. That holds only a third to three quarters of a 4d or 5d ion's spin.", "The values with spin–orbit coupling rest on a further run, with no atom moved and the spins started along c. All the others leave it out.", "The polarisation is averaged over about 0.1 eV.", "Without a U, r²SCAN+rVV10 can turn an insulating oxide or halide with moments into a metal.", "The magnetic orders were compared without spin–orbit coupling, which is strong on Re, and can change which is lowest.", "r²SCAN+rVV10 can give a metal moments that are too large, or that the real one lacks, and can choose the wrong order."], "caution": "Some of these results are doubtful; see the notes after them.", "structure": {"cell": {"a": 12.308, "b": 6.46, "c": 12.754, "beta": 101.59}, "sites": [["Cs", "4e", 0, 0.0976, 0.25], ["Re", "4c", 0.25, 0.25, 0], ["Br", "8f", 0.0745, 0.3966, 0.8966], ["Br", "8f", 0.1494, 0.0657, 0.5366], ["Br", "8f", 0.2122, 0.4173, 0.1648]], "relaxed_in": "r²SCAN+rVV10", "starting_structure": "a calculated one from the Alexandria database"}, "values": {"magnetic_order": "ferromagnetic", "kind_of_order_is_decided_in_this_method": true, "net_moment_μB_per_formula_unit": 2.0, "magnetisation_T": 0.094, "site_moments_μB": {"Re": 1.42}, "spin_polarisation_at_fermi_level_percent": 100, "whole_band_gap_of_the_insulating_spin_eV": 1.6, "with_spin_orbit": {"sizes_of_spin_moments_μB": {"Re": 1.37}, "net_spin_moment_μB_per_formula_unit": 1.95}, "without_it_on_the_same_k_points": {"sizes_of_spin_moments_μB": {"Re": 1.42}, "net_spin_moment_μB_per_formula_unit": 2.0}, "list_of_orders": [{"order": "parallel spins", "energy_meV_per_magnetic_atom": 0}, {"order": "spins opposed in none of the Re–Re pairs at 6.46 Å, none at 6.95 Å and half at 7.15 Å", "energy_meV_per_magnetic_atom": 5.3}, {"order": "spins opposed in none of the Re–Re pairs at 6.46 Å, none at 6.95 Å and all at 7.15 Å", "energy_meV_per_magnetic_atom": 9.6}, {"order": "spins opposed in none of the Re–Re pairs at 6.46 Å, half at 6.95 Å and none at 7.15 Å", "energy_meV_per_magnetic_atom": 25}, {"order": "spins opposed in all of the Re–Re pairs at 6.46 Å, half at 6.95 Å and half at 7.15 Å", "energy_meV_per_magnetic_atom": 54}]}, "ground_state": {"method": "r²SCAN+rVV10", "program": "dft", "energy_above_hull_meV_per_atom": 12}, "notes_on_the_results": {"notes": ["By their coarse meshes of k-points, the list's energies can be several meV off.", "This is the lowest state found from ten collinear starts. The list's distances and energies, per Re, are from rougher runs with fewer k-points, on the structure relaxed from parallel spins. With the full k-points, and relaxed only where that promised a gain, the best other state of short period (spins opposed in none of the pairs at 6.46 Å, none at 6.95 Å and all at 7.15 Å) lies 9.4 meV per Re higher. An order that turns over less often, as with two layers up and two down, or unevenly, as with one spin in four, lies closer to parallel spins, at +4.5 meV per Re with the full k-points, but isn't counted as the best other state. The list leaves out further states, from +53 up.", "It is a half-metal, with its gap in the minority spin."]}}